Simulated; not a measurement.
{"formula": "Nd3Mn4Sn4", "space_group": "Immm", "property": "magnetic ground state among collinear orders", "method": {"name": "r²SCAN", "program": "our DFT code", "known_error": "On metals of V to Ni other than oxides and halides in our tests, it told rightly whether a magnet has a net moment or is an antiferromagnet in 82 of 96, made strong magnets' net moments 14% too large on average, and gave moments to 13 of 22 that have no magnetic order. Its competing phases and elements may have used any of our builds. Put on one zero, their energies agreed within 0.13 meV per atom in nine of ten, but about one magnetic run in fifty ended in another state."}, "notes": ["The moments are spins alone, and a site's is that within a sphere whose radius is about 0.4 of its atom's shortest bond.", "A label such as Nd2 counts that element's sites, in the structure's order.", "The values with spin–orbit coupling rest on a further run, with no atom moved and the spins started along c. All the others leave it out. That run, and the one without it on the same k-points, are VASP's in r²SCAN, since our DFT code can't add it with our PAW files that hold 4f electrons in the core. VASP's hold them there too.", "Nd is calculated as trivalent, with its 4f electrons held in the core, so their moment and levels are left out. Its PAW file is pslibrary's, regenerated with an added f projector that was set by agreement with VASP.", "Plain r²SCAN's moments in the antiferromagnetic metals that we tested were about right where the measured ones are large, but 1 to 2 μB too high where those are about 2 μB or less. Plain r²SCAN also gives moments, small or large, to many metals that have no magnetic order.", "The ground state's values with spin–orbit coupling are our DFT code's without it, plus the changes that VASP finds in r²SCAN, since our DFT code can't add it with our PAW files that hold 4f electrons in the core.", "r²SCAN's large moments on Mn made several metals' volumes over 5% too large in our tests."], "caution": "Some of these results are doubtful; see the notes after them.", "structure": {"cell": {"a": 4.613, "b": 7.515, "c": 15.085}, "sites": [["Nd", "2a", 0, 0, 0], ["Nd", "4j", 0.5, 0, 0.3744], ["Mn", "8l", 0, 0.3132, 0.3261], ["Sn", "4h", 0, 0.1964, 0.5], ["Sn", "4i", 0, 0, 0.2178]], "relaxed_in": "r²SCAN", "starting_structure": "a calculated one from the Materials Project"}, "values": {"magnetic_order_without_4f_moments": "antiferromagnetic", "kind_of_order_is_decided_in_this_method": true, "net_moment_without_4f_moments_μB_per_formula_unit": 0.0, "site_moments_without_4f_moments_μB": {"Nd2": [0.04, -0.04], "Mn": [4.0, -4.0]}, "with_spin_orbit": {"sizes_of_spin_moments_without_4f_moments_μB": {"Mn": 4.0}}, "without_it_on_the_same_k_points": {"sizes_of_spin_moments_without_4f_moments_μB": {"Mn": 4.0}}, "list_of_orders": [{"order": "spins opposed in none of the Mn–Mn pairs at 2.83 Å, all at 3.43 Å, none at 4.71 Å and none at 5.25 Å", "energy_meV_per_magnetic_atom": -104}, {"order": "the ground state's order (spins opposed in none of the Mn–Mn pairs at 2.83 Å, all at 3.43 Å, none at 4.71 Å and all at 5.25 Å)", "energy_meV_per_magnetic_atom": -103}, {"order": "spins opposed in none of the Mn–Mn pairs at 2.83 Å, half at 3.43 Å, none at 4.71 Å and all at 5.25 Å", "energy_meV_per_magnetic_atom": -44}, {"order": "spins opposed in none of the Mn–Mn pairs at 2.83 Å, half at 3.43 Å, all at 4.71 Å and all at 5.25 Å", "energy_meV_per_magnetic_atom": -41}, {"order": "spins opposed in all of the Mn–Mn pairs at 2.83 Å, none at 3.43 Å, all at 4.71 Å and none at 5.25 Å", "energy_meV_per_magnetic_atom": -10.9}, {"order": "parallel spins", "energy_meV_per_magnetic_atom": 0}]}, "measured": ["The measured magnetic order is antiferromagnetic, by neutron diffraction, on a powder (Wawrzyńska and Szytuła, Materials Science-Poland, 2006). The calculation holds the 4f electrons of Nd in the core, and so leaves out their moments.", "A real order can be non-collinear, or repeat over a longer distance than any of the few arrangements that are calculated."], "ground_state": {"method": "r²SCAN", "program": "our DFT code", "energy_above_hull_meV_per_atom": 0}, "notes_on_the_results": {"notes": ["By their coarse meshes of k-points, the list's energies can be several meV off.", "Spins are parallel out to 2.81 Å, and opposed in all of the Mn–Mn pairs at 3.39 Å and in none at 4.61 Å. The spins form alternating (001) layers, 2.3 to 5.2 Å apart.", "This is the lowest state found from 17 collinear starts. The list's distances and energies, per Mn, are from rougher runs with fewer k-points, on the structure relaxed from parallel spins. With the two compared states relaxed and with the full k-points, this state lies 108 meV per Mn below parallel spins. The order that is lowest in the list has no final run to set against this one, so the pattern of the opposed spins is in doubt. The list leaves out further states, from −38 up."]}}